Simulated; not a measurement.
{"formula": "CaFe3O5", "space_group": "Cmcm", "property": "phonon spectrum", "method": {"name": "harmonic phonons by finite displacements in r²SCAN+U", "program": "The DFT code for the forces and phonopy 4.13 for the interpolation, with our own scripts for the force constants and sums", "known_error": "In our tests of r²SCAN on magnetic insulators, mostly with a U, the highest optical frequency at Γ, without any longitudinal shift, was typically 1% from the measured one and at worst 35% (17 crystals), and the entropy, which lacks the spins' part, up to 22% too low (4)."}, "notes": ["The force constants are from frozen waves at 12 distinct wavevectors, on a superlattice that is at least 10 Å across.", "Its magnetic state has less symmetry than its space group, as has any distortion that comes with it, which can split modes, and where it makes two kinds of one named point, the softer is listed.", "The LO–TO splitting is from Born charges and ε∞ found by perturbation theory with PBEsol+U, on the crystal as relaxed in PBEsol+U, with a U of 3.5 eV on Fe, so the longitudinal modes and the highest frequency are less sure than the rest.", "The sums over the modes are given whether or not the crystal survives to each temperature, and leave out anharmonicity, thermal expansion and the spins' part.", "An instability between the calculated wavevectors could be missed, as could a weak one to a uniform strain.", "The Debye temperature is that of a Debye spectrum with the same mean frequency, and can lie far from the usual one, which rests on the sound waves.", "The dispersion's lines are in the reciprocal axes of the conventional cell, and run from Γ up to the wave that doubles the primitive cell. A point with * is interpolated, which is least sure for the lowest branches, and can make a real mode imaginary. At ζ = 0 the longitudinal modes have their shift for that direction. The moments make some equivalent directions unlike. Each line is only one of those, and its indices don't say which.", "Wavevectors q are in the reciprocal axes of the conventional cell. After ≡ comes the shortest equivalent one.", "The remaining notes are on the crystal's structure and ground state.", "In our tests on oxides, the gap in r²SCAN with a U missed measured ones by 0.5 eV on average, and was about as often too wide as too narrow.", "r²SCAN+U can choose the wrong magnetic order, or give one to a crystal that really has none."], "caution": "The crystal's structure or ground state is in some doubt; see the notes after the results.", "values": {"has_imaginary_modes": false, "highest_frequency_cm-1": 701, "optical_frequencies_at_gamma_cm-1": [79, 81, 113, 121, 140, 142, 146, 163, 163, 166, 169, 174, 191, 195, 206, 239, 254, 271, 273, 281, 291, 298, 301, 304, 312, 315, 332, 336, 339, 341, 348, 355, 360, 361, 373, 376, 381, 390, 395, 439, 460, 482, 488, 507, 528, 532, 548, 564, 600, 634, 698], "frequencies_at_zone_boundary_cm-1": {"q = (0, 0, 1/2)": [50, 50, 51, 51, 97, 97, 134, 134, 141, 141, 143, 143, 168, 168, 195, 195, 211, 211, 254, 254, 276, 276, 288, 288, 296, 296, 311, 311, 337, 337, 338, 338, 339, 339, 363, 363, 374, 374, 392, 392, 393, 393, 452, 452, 489, 489, 530, 530, 554, 554, 589, 589, 699, 699], "q = (1, 0, 0) ≡ (0, 1, 0)": [86, 104, 114, 117, 118, 121, 126, 134, 141, 146, 151, 152, 154, 156, 165, 171, 203, 204, 224, 227, 236, 254, 279, 290, 292, 299, 300, 302, 316, 325, 341, 344, 347, 358, 373, 376, 387, 396, 407, 411, 413, 418, 444, 456, 478, 506, 542, 543, 555, 560, 572, 605, 630, 659], "q = (1, 0, 1/2) ≡ (0, 1, 1/2)": [109, 109, 114, 114, 120, 120, 133, 133, 134, 134, 146, 146, 153, 153, 168, 168, 196, 196, 236, 236, 262, 262, 264, 264, 296, 296, 301, 301, 331, 331, 343, 343, 353, 353, 363, 363, 398, 398, 409, 409, 418, 418, 452, 452, 483, 483, 546, 546, 561, 561, 584, 584, 648, 648], "q = (1/2, 1/2, 0)": [127, 135, 143, 150, 152, 155, 162, 167, 172, 174, 192, 195, 198, 203, 220, 221, 231, 250, 276, 279, 284, 292, 303, 310, 318, 332, 337, 340, 341, 342, 356, 374, 390, 393, 395, 395, 413, 417, 440, 440, 447, 453, 458, 469, 477, 487, 495, 503, 510, 520, 546, 555, 611, 614], "q = (1/2, 1/2, 1/2)": [131, 131, 147, 147, 154, 154, 164, 164, 173, 173, 196, 196, 199, 199, 220, 220, 240, 240, 281, 281, 285, 285, 305, 305, 325, 325, 339, 339, 341, 341, 367, 367, 387, 387, 406, 406, 415, 415, 431, 431, 450, 450, 462, 462, 482, 482, 494, 494, 528, 528, 545, 545, 612, 612]}, "dispersion_cm-1": {"(ζ, 0, 0)": {"ζ = 0": [0, 0, 0, 79, 81, 113, 121, 140, 142, 146, 163, 163, 169, 173, 174, 191, 195, 206, 239, 254, 271, 273, 281, 291, 298, 301, 312, 315, 332, 336, 339, 341, 348, 355, 360, 361, 372, 373, 381, 390, 395, 439, 460, 482, 488, 507, 528, 532, 547, 548, 564, 600, 634, 698], "ζ = 1/2*": [125, 137, 145, 152, 152, 156, 156, 169, 175, 178, 189, 193, 196, 214, 222, 227, 228, 232, 278, 280, 283, 285, 297, 321, 322, 328, 335, 342, 343, 347, 356, 373, 389, 394, 396, 402, 414, 420, 430, 431, 440, 450, 469, 470, 473, 481, 502, 509, 511, 518, 547, 553, 610, 615], "ζ = 1": [86, 104, 114, 117, 118, 121, 126, 134, 141, 146, 151, 152, 154, 156, 165, 171, 203, 204, 224, 227, 236, 254, 279, 290, 292, 299, 300, 302, 316, 325, 341, 344, 347, 358, 373, 376, 387, 396, 407, 411, 413, 418, 444, 456, 478, 506, 542, 543, 555, 560, 572, 605, 630, 659]}, "(0, ζ, 0)": {"ζ = 0": [0, 0, 0, 79, 81, 113, 121, 140, 142, 146, 163, 166, 168, 169, 174, 191, 195, 208, 243, 254, 271, 281, 291, 298, 301, 303, 309, 312, 315, 332, 336, 339, 341, 348, 355, 361, 363, 373, 376, 390, 395, 439, 460, 482, 488, 507, 528, 532, 533, 548, 564, 616, 634, 698], "ζ = 1/2*": [60, 61, 93, 102, 106, 117, 127, 134, 138, 138, 150, 162, 166, 168, 169, 174, 184, 214, 220, 245, 265, 268, 287, 294, 298, 300, 301, 303, 309, 337, 342, 346, 352, 358, 360, 363, 378, 387, 390, 402, 405, 422, 453, 469, 479, 506, 536, 538, 550, 553, 569, 609, 632, 676], "ζ = 1": [86, 104, 114, 117, 118, 121, 126, 134, 141, 146, 151, 152, 154, 156, 165, 171, 203, 204, 224, 227, 236, 254, 279, 290, 292, 299, 300, 302, 316, 325, 341, 344, 347, 358, 373, 376, 387, 396, 407, 411, 413, 418, 444, 456, 478, 506, 542, 543, 555, 560, 572, 605, 630, 659]}, "(0, 0, ζ)": {"ζ = 0": [0, 0, 0, 80, 88, 113, 121, 140, 142, 146, 163, 163, 166, 169, 178, 195, 206, 214, 239, 254, 273, 281, 288, 293, 298, 301, 304, 315, 331, 332, 336, 339, 341, 348, 360, 361, 373, 376, 381, 390, 395, 404, 439, 460, 488, 492, 528, 532, 548, 563, 564, 600, 684, 698], "ζ = 1/4*": [25, 26, 49, 71, 74, 124, 127, 138, 140, 143, 145, 156, 167, 169, 183, 198, 213, 214, 235, 264, 272, 278, 286, 294, 295, 298, 307, 314, 333, 335, 336, 339, 340, 343, 361, 363, 373, 376, 383, 391, 394, 401, 443, 459, 488, 492, 529, 532, 550, 557, 576, 597, 690, 701], "ζ = 1/2": [50, 50, 51, 51, 97, 97, 134, 134, 141, 141, 143, 143, 168, 168, 195, 195, 211, 211, 254, 254, 276, 276, 288, 288, 296, 296, 311, 311, 337, 337, 338, 338, 339, 339, 363, 363, 374, 374, 392, 392, 393, 393, 452, 452, 489, 489, 530, 530, 554, 554, 589, 589, 699, 699]}}, "density_of_states": {"bin_width_cm-1": 40, "percent_of_modes": [0, 1, 3, 12, 10, 7, 7, 8, 11, 9, 7, 6, 6, 6, 2, 3, 1, 0]}, "mean_frequency_cm-1": 327, "mean_frequency_by_element_cm-1": {"Ca": 231, "Fe": 226, "O": 407}, "debye_temperature_of_the_mean_frequency_K": 627, "widest_gap_cm-1": 0, "zero_point_energy_meV_per_atom": 60.8, "vibrational_free_energy_meV_per_atom": {"50 K": 61, "100 K": 60, "200 K": 51, "298 K": 36, "600 K": -51, "1000 K": -222}, "vibrational_entropy_J_per_K_mol_atoms": {"50 K": 0.7, "100 K": 3.8, "200 K": 12.0, "298 K": 19.2, "600 K": 34.6, "1000 K": 46.9}, "isochoric_heat_capacity_J_per_K_mol_atoms": {"50 K": 2.1, "100 K": 7.6, "200 K": 16.0, "298 K": 20.0, "600 K": 23.5, "1000 K": 24.4}, "isochoric_specific_heat_at_298_K_J_per_g_K": 0.625, "mean_on_site_force_constant_N_per_m": {"Ca": 148, "Fe": 207, "O": 170}, "rms_displacement_along_one_axis_at_298_K_Å": {"Ca": 0.079, "Fe": 0.07, "O": 0.075}, "rms_displacement_along_one_axis_at_0_K_Å": {"Ca": 0.047, "Fe": 0.04, "O": 0.055}, "rms_displacement_by_axis_at_298_K_Å": {"Ca": {"a": 0.063, "b": 0.079, "c": 0.091}, "Fe": {"a": 0.07, "b": 0.071, "c": 0.068}, "O": {"a": 0.073, "b": 0.076, "c": 0.075}}}, "structure": {"cell": {"a": 3.032, "b": 10.109, "c": 12.585}, "sites": [["Ca", "4c", 0, 0.4784, 0.25], ["Fe", "4a", 0, 0, 0], ["Fe", "8f", 0, 0.2669, 0.6101], ["O", "4c", 0, 0.8074, 0.25], ["O", "8f", 0, 0.0969, 0.1357], ["O", "8f", 0, 0.3486, 0.0529]], "relaxed_in": "r²SCAN+U (U = 2.5 eV on Fe)", "starting_structure": "a measured one from the Crystallography Open Database"}, "ground_state": {"method": "r²SCAN+U", "program": "dft", "energy_above_hull_meV_per_atom": 0, "magnetic_order": "antiferromagnetic"}, "notes_on_the_results": {"notes": ["The optical frequencies at Γ are without the shift of the longitudinal modes, which takes none above the highest.", "The zone's boundary is listed only where a wave doubles the cell. The softest mode there has 59% of its kinetic energy on Fe, 27% on O and 14% on Ca, and moves the atoms mostly along b.", "The spectrum has no gap wider than 6 cm⁻¹.", "The forces are those of its calculated antiferromagnetic order at 0 K.", "The remaining notes are on the crystal's structure and ground state.", "The lowest calculated mixture of competing phases rests on the fitted energy of Fe, with which that metal's compounds are usually off by 0.1 eV for each of its atoms, and seldom by over 0.3. Alloys and other metal-rich compounds of Fe are left out in r²SCAN+U, and one of them might lower the mixture.", "In its magnetic order, a distortion shifts atoms by up to 0.01 Å, which is averaged out in the structure that is given."]}, "run_times": {"this_property": ["r²SCAN+U single point, 195 runs (spin-polarised): from 37 s (36 atoms, 64 k-points) to 9.2 min (72 atoms, 32 k-points) on 16 vCPUs, summing to 6.6 h.", "PBEsol+U single point, 2 runs (36 atoms, 24 k-points, spin-polarised): 17 to 21 s each on 4 vCPUs (AMD EPYC).", "PBEsol+U single point (36 atoms, 96 k-points, spin-polarised): 31 s on 16 vCPUs (AMD EPYC).", "PBEsol+U search for the lowest filling of the orbitals (36 atoms, 10 k-points, spin-polarised, light settings): 85 s on 4 vCPUs (AMD EPYC).", "PBEsol+U relaxation (36 atoms, 24 k-points, spin-polarised, 6 steps): 15 s on 16 vCPUs (AMD EPYC).", "PBEsol+U single point with band energies, 2 runs (36 atoms, 96 k-points, spin-polarised): 34 s (bands at 31 k-points) and 58 s (bands at 76 k-points) on 16 vCPUs (AMD EPYC).", "PBEsol+U DFPT permittivity and Born charges with their ground state (36 atoms, 60 k-points, 144-point k-mesh for the field's response in a reduced basis, spin-polarised): 11 min on 32 vCPUs (AMD EPYC).", "phonopy, phonon spectrum and thermal properties from given force constants (18 atoms): 6 s on 4 vCPUs (AMD EPYC).", "phonopy, phonon density of states from given force constants (18 atoms): 4 s on 4 vCPUs (AMD EPYC).", "phonopy, phonon dispersion from given force constants (18 atoms): 2 s on 4 vCPUs (AMD EPYC).", "Together these used 112 vCPU-hours."]}}